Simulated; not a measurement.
{"formula": "C19H16ClNO3", "space_group": "P2_1", "property": "orbital make-up of the electronic states", "method": {"name": "r²SCAN+rVV10, with Löwdin's projections of the states", "program": "our DFT code", "known_error": "In our tests on 61 crystals, our DFT code and VASP agreed within 0.05 eV on a centre and 1 point on a share nine times in ten, but another choice of orbitals often changes a share by 10 to 60% of itself, and typically moves a centre by 0.1 eV, or by 0.3 for an early metal's d and 0.7 for a metal's p."}, "notes": ["Our DFT code projects the states on free atoms' orbitals, made orthogonal by Löwdin's method, and our own script averages over energy, so counts and shares are approximate.", "A shell's centre is the mean energy of the middle 80% of its filled states, over all its element's atoms, and its marks are the means around their 10% and 90% points. Its count includes its share of the bonds, so a formally empty shell has one too.", "What a shell has below the lowest energy that is counted, as in the 2s bands of N, O and F, is left out, so its count can be short.", "Energies are from the valence-band top, and states are counted down to −12 eV. A shell may have gaps between its marks, so its centre is a mean and needn't be a level. Weight in a distant band can pull a mark far out, and the centre too.", "The shares of the highest filled and the lowest empty state are means over any states that are degenerate with them. Those within 0.3 eV can differ, since a flatter band nearby can outweigh that state.", "The rest of the states lies in shells that aren't named, such as most elements' outer s, or in no orbital, as between the atoms.", "The remaining notes are on the crystal's structure and ground state.", "In a crystal of molecules, the gap in r²SCAN+rVV10 was typically 35 to 45% narrower than by G₀W₀ in our tests."], "values": {"filled_shells": {"C 2p": {"electrons_per_atom": 2.8, "centre_eV": -4.54, "lower_mark_eV": -9.1, "upper_mark_eV": -0.9}, "H 1s": {"electrons_per_atom": 0.7, "centre_eV": -5.2, "lower_mark_eV": -9.6, "upper_mark_eV": -2.4}, "O 2p": {"electrons_per_atom": 4.4, "centre_eV": -3.35, "lower_mark_eV": -8.0, "upper_mark_eV": -0.6}, "N 2p": {"electrons_per_atom": 1.9, "centre_eV": -7.87, "lower_mark_eV": -8.5, "upper_mark_eV": -6.3}, "Cl 3p": {"electrons_per_atom": 5.1, "centre_eV": -2.93, "lower_mark_eV": -6.3, "upper_mark_eV": -1.1}}, "shares_within_0.3_eV_of_the_valence_band_top_percent": {"C 2p": 55, "O 2p": 32, "Cl 3p": 8, "H 1s": 3, "the rest": 2}, "shares_within_0.3_eV_of_the_conduction_band_bottom_percent": {"C 2p": 40, "O 2p": 36, "N 2p": 19, "H 1s": 1, "the rest": 3}, "shares_of_the_highest_filled_state_percent": {"O 2p": 50, "C 2p": 39, "H 1s": 4, "Cl 3p": 3, "the rest": 3}, "shares_of_the_lowest_empty_state_percent": {"C 2p": 43, "O 2p": 35, "N 2p": 17, "H 1s": 2, "the rest": 3}}, "structure": {"cell": {"a": 11.062, "b": 6.2, "c": 12.587, "beta": 114.32}, "sites": [["C", "2a", 0.0216, 0, 0.173], ["C", "2a", 0.0316, 0.1578, 0.7686], ["C", "2a", 0.0728, 0.3623, 0.8163], ["C", "2a", 0.0986, 0.5885, 0.2641], ["C", "2a", 0.1521, 0.935, 0.2065], ["C", "2a", 0.158, 0.8135, 0.5583], ["C", "2a", 0.1885, 0.728, 0.25], ["C", "2a", 0.1815, 0.6249, 0.6218], ["C", "2a", 0.2155, 0.4387, 0.8595], ["C", "2a", 0.2593, 0.8981, 0.5325], ["C", "2a", 0.2775, 0.4601, 0.9934], ["C", "2a", 0.2906, 0.242, 0.0515], ["C", "2a", 0.2988, 0.291, 0.8219], ["C", "2a", 0.3054, 0.5217, 0.6606], ["C", "2a", 0.3371, 0.3321, 0.7351], ["C", "2a", 0.3511, 0.0893, 0.8903], ["C", "2a", 0.3781, 0.0911, 0.0177], ["C", "2a", 0.3808, 0.7951, 0.5642], ["C", "2a", 0.4024, 0.6056, 0.6272], ["H", "2a", -0.0069, 0.1618, 0.1387], ["H", "2a", 0.0631, 0.8942, 0.529], ["H", "2a", 0.1008, 0.0491, 0.7549], ["H", "2a", 0.13, 0.4314, 0.303], ["H", "2a", 0.102, 0.5554, 0.6395], ["H", "2a", 0.192, 0.1712, 0.0261], ["H", "2a", 0.2163, 0.5682, 0.0194], ["H", "2a", 0.2158, 0.5996, 0.824], ["H", "2a", 0.2254, 0.0439, 0.2008], ["H", "2a", 0.3343, 0.2622, 0.1462], ["H", "2a", 0.3753, 0.535, 0.0214], ["H", "2a", 0.377, 0.9251, 0.0465], ["H", "2a", 0.4066, 0.2183, 0.7252], ["H", "2a", 0.4559, 0.862, 0.5399], ["H", "2a", 0.4809, 0.1494, 0.062], ["H", "2a", 0.4965, 0.5226, 0.6527], ["O", "2a", 0.1291, 0.1912, 0.4436], ["O", "2a", 0.3255, 0.1742, 0.4455], ["O", "2a", 0.3772, 0.9312, 0.8453], ["N", "2a", 0.2366, 0.1008, 0.4695], ["Cl", "2a", 0.3514, 0.6438, 0.2893]], "relaxed_in": "r²SCAN+rVV10", "starting_structure": "a measured one from the Crystallography Open Database"}, "ground_state": {"method": "r²SCAN+rVV10", "program": "our DFT code", "energy_above_hull_meV_per_atom": 310, "magnetic_order": "none"}, "notes_on_the_results": {"notes": ["The remaining notes are on the crystal's structure and ground state.", "Its volume ends 6% smaller than in the measured structure from which it began. The calculation leaves out thermal and zero-point expansion."]}, "run_times": {"this_property": ["Our DFT code, r²SCAN+rVV10 single point with density of states (80 atoms, 36 k-points, 270-point k-mesh for the density of states): 3.3 min on 16 vCPUs (AMD EPYC)."]}}